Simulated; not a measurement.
{"subject": "Diffusion of one Ir adatom at an A step (with a square microfacet) of Ti(0001)", "series": ["Adatoms at an A step (with a square microfacet) of Ti(0001), in which the adatom changes", "Ir adatoms at an A step (with a square microfacet) of metals' close-packed faces, in which the substrate's metal changes"], "substrate": "The cell has Ti₁₀₈ and one adatom, in 8.70 × 20.62 Å at 90°, and is 25.1 Å high. It was cut from the hcp crystal (a = 2.901 Å in PBEsol, and r²SCAN+rVV10's c/a of 1.580), with close-packed rows along x, and its lowest 54 atoms are held. The slab is the vicinal (1 0 -1 8) face, whose straight steps have no kinks and lie only four or five rows apart. In PBEsol the slab's moments of over 0.3 μB are of both signs. The clean slab was relaxed in each semilocal method, also from one random shake, which found nothing lower by over 0.02 eV. No other reconstruction was tried, whatever the real face does.", "method": {"PBEsol": "Plane-wave PAW in the DFT code, with a cutoff of 420 eV (the middle of a smooth one), 4 × 2 k-points shifted off Γ, Gaussian smearing of 0.15 eV extrapolated to zero, and a dipole correction. Spin is collinear, with a free moment. Each site and saddle is converged to 0.03 eV/Å on DFT's own forces, and each saddle's DFT curvature along its path is negative or nearly zero, unless a doubt says otherwise. Forces had an SCF tolerance of 1e-6 eV an atom, which is looser than the default. Each energy had the default, and the program's search for lower electronic states. In a magnetic slab that search keeps the order of the slab's moments.", "r²SCAN+rVV10": "Converged in the same way at its own lattice constant (+0.9%), with a cutoff of 570 eV. PBEsol's points didn't give its barriers, so it had a search of its own, from those paths.", "RPBE": "Converged in the same way at its own lattice constant (+2.3%), with a cutoff of 420 eV. PBEsol's points didn't give its barriers, so it had a search of its own, from those paths.", "search": "The learned potential PET-MAD-S v1.6.0 and then PET-OMAD-S v1.0.0, corrected to this case's 66 PBEsol points, proposed the structures. From 20 unlike places it found 5 sites and traced 5 paths between sites, and 4 exchanges with one surface atom, of which DFT followed the lowest if it came within about 0.6 eV of the hops. Every energy here is DFT's, but which sites a saddle joins, and the stability of each point in other directions, rest on that corrected potential.", "left_out": "The energies have no zero-point or thermal part, and no spin–orbit coupling. The cell is neutral, and the surface has no defects but those named."}, "known_errors": ["Against 5 measured barriers along steps, r²SCAN+rVV10's median error is 35% (0.27 eV), and against 10 measured Ehrlich–Schwoebel barriers it is 0.15 eV (120% of their mean size), with 0.68 eV the worst. PBEsol's are 39% and 136%, and RPBE's 30% and 98%. Always guessing the median measured value would err by 18% and 0.05 eV (44%), so both miss our marks. It was noticed afterwards that one measured descent probably counts from a trap at the step's brink. Counted so, r²SCAN+rVV10's median error falls to 0.10 eV (85%), which still misses. Real steps have kinks, at which descent can be easier. On flat faces, mostly of metals, r²SCAN+rVV10's barriers have a median error of 26% against 87 measurements, which misses our mark of 20%.", "Against 26 measured adsorption energies of metal atoms, nearly all on metals, r²SCAN+rVV10's median error is 26% (0.53 eV; always guessing the measured median gives 15%), and it binds too strongly in 21. That misses our mark of 10%.", "A harder search from other starts, begun on another potential, was made for 7 random cases of this sort (1 slower one had not ended, and may do worse). It changed none of 27 barriers by over 0.03 eV, and 1 more had a value in only one of the searches. Rearranged structures are only met by chance, and it met one over 0.1 eV below the usual search's lowest in none of those cases.", "In 4 random cases at steps, one more layer with a finer k-mesh and more vacuum changed barriers by a mean of 0.02 eV (4% of their mean size) and at most 0.05 eV, and adsorption energies by a mean of 0.01 eV (1% or less of their mean size) and at most 0.01 eV. It changed one case's Ehrlich–Schwoebel barriers by more, from +0.09 to -0.06 eV by a hop, and from -0.07 to -0.16 by exchange. Wider terraces weren't tried. "], "meanings": "An adsorption energy is from the clean slab and the free atom, and is negative where the atom binds. The terrace's hop runs along the step, between the first and second rows behind the edge's own. A barrier for descending counts from the lowest site at the brink, or from the terrace's if the brink has none. An Ehrlich–Schwoebel barrier is the descent's saddle less that of the terrace's hop. In an exchange the adatom takes the place of an atom of the edge, and pushes it out to the step's foot. Exchange on the terrace and along the foot isn't covered, though on some (100) faces it is the terrace's easier move.", "doubts": ["Some of these results are doubtful; see the notes after them."], "energies_eV": {"barrier for hopping on the terrace": {"PBEsol": 0.365, "RPBE": 0.302}, "barrier for hopping along the step's foot": {"RPBE": 0.504}, "barrier for descending by exchange": {"PBEsol": 0.37, "RPBE": 0.583}, "Ehrlich–Schwoebel barrier, by exchange": {"PBEsol": -0.009, "RPBE": 0.153}, "energy at the step's foot, from the terrace": {"PBEsol": -0.605, "RPBE": -0.601}, "adsorption energy at the step's foot": {"PBEsol": -9.809, "RPBE": -8.234}, "adsorption energy in the rearranged structure": {"PBEsol": -9.93}}, "not_found": ["r²SCAN+rVV10 has no barrier for hopping on the terrace, as its search found no stable site or no path for that.", "PBEsol has no barrier for hopping along the step's foot, as it didn't converge on a saddle at the top of the path.", "r²SCAN+rVV10 has no barrier for hopping along the step's foot, as the paths that were tried lead down into a rearranged structure.", "r²SCAN+rVV10 has no barrier for descending by a hop, as the paths that were tried lead down into a rearranged structure.", "RPBE has no barrier for descending by a hop, as it didn't converge on a saddle at the top of the path."], "agreement_between_methods": ["The adsorption energy at the step's foot spans 1.575 eV among these 2 methods, or 17% of their mean size."], "rates_per_second": {"about": "At 25, 100, 250 and 400 °C, for crossing one copy of that saddle from the site that its barrier counts from, by transition-state theory with no tunnelling or recrossing. Every method takes PBEsol's prefactors, which treat the adatom alone, on a held slab, as a quantum harmonic oscillator. The prefactors haven't been checked against measurements, and an error of 0.1 eV in a barrier changes a rate 49-fold at 25 °C and 5.6-fold at 400 °C.", "hopping on the terrace": {"prefactor": "2.1e12, 2.1e12, 2.1e12, 2.1e12 (from vibrations of 2.2, 2.4 and 5.0 THz at the site, and 2.6 and 4.8 THz across the saddle)", "PBEsol": "1.5e6, 2.5e7, 6.5e8, 4.0e9", "RPBE": "1.7e7, 1.8e8, 2.6e9, 1.2e10", "fastest_over_slowest": "12, 7.1, 4, 3"}, "hopping along the step's foot": {"prefactor": "2.1e12, 2.1e12, 2.1e12, 2.1e12 (assumed to be that for hopping on the terrace, so these rates may be tenfold off or more)", "RPBE": "6.5e3, 3.3e5, 3.0e7, 3.6e8"}, "descending by a hop": {"prefactor": "1.7e12, 1.7e12, 1.7e12, 1.7e12 (from vibrations of 1.8, 2.8 and 5.0 THz at the site, and 3.8 and 4.0 THz across the saddle)", "PBEsol": "7.9e1, 9.4e3, 2.2e6, 4.4e7"}, "descending by exchange": {"prefactor": "2.1e12, 2.1e12, 2.1e12, 2.1e12 (assumed to be that for hopping on the terrace, so these rates may be tenfold off or more)", "PBEsol": "1.2e6, 2.2e7, 5.8e8, 3.6e9", "RPBE": "3.0e2, 2.9e4, 5.2e6, 9.2e7", "fastest_over_slowest": "4.0e3, 7.5e2, 1.1e2, 39"}}, "sites_and_saddles_in_PBEsol": {"terrace site": {"nearest_neighbours_A": "2 Ti at 2.36, 1 Ti at 2.40", "distance_beyond_the_edge's_row_A": -4.21, "height_over_the_edge's_row_A": 1.75, "most_displaced_atom_of_the_slab": "Ti, by 0.14 Å", "adatom's_Hirshfeld_moment_muB_along_the_top_layer's": 0.0, "change_in_the_work_function_eV": -0.01, "atoms_around_the_adatom_A": "Ir 0.00 0.00 0.00; Ti -1.46 -0.37 -1.81; Ti 1.46 -0.37 -1.81; Ti 0.00 2.08 -1.21; Ti 0.00 -2.81 -2.14; Ti -2.84 2.14 -1.16; Ti 2.84 2.14 -1.16; Ti 0.00 -0.72 -4.10"}, "saddle on the terrace": {"energy_over_the_terrace_site_eV": 0.365, "nearest_neighbours_A": "1 Ti at 2.30, 2 Ti at 2.44", "distance_beyond_the_edge's_row_A": -3.61, "height_over_the_edge's_row_A": 1.75, "most_displaced_atom_of_the_slab": "Ti, by 0.21 Å", "adatom's_Hirshfeld_moment_muB_along_the_top_layer's": 0.0, "change_in_the_work_function_eV": -0.01, "adatom's_rough_share_of_the_motion_along_the_path": 0.63, "atoms_around_the_adatom_A": "Ir 0.00 0.00 0.00; Ti 0.00 -0.94 -2.10; Ti -1.41 1.56 -1.24; Ti 1.41 1.56 -1.24; Ti -2.88 -0.99 -1.78; Ti 2.88 -0.99 -1.78; Ti 0.00 1.28 -3.71; Ti 0.00 3.94 -0.91"}, "site at the brink": {"energy_over_the_terrace_site_eV": -0.014, "nearest_neighbours_A": "1 Ti at 2.31, 1 Ti at 2.35, 1 Ti at 2.50", "distance_beyond_the_edge's_row_A": -1.23, "height_over_the_edge's_row_A": 1.64, "most_displaced_atom_of_the_slab": "Ti, by 0.28 Å", "adatom's_Hirshfeld_moment_muB_along_the_top_layer's": 0.0, "change_in_the_work_function_eV": 0.03, "atoms_around_the_adatom_A": "Ir 0.00 0.00 0.00; Ti -0.40 1.84 -1.34; Ti 1.10 -0.76 -1.93; Ti -1.72 -0.71 -1.66; Ti 2.37 1.43 -1.19; Ti -3.33 1.52 -1.27; Ti 1.03 1.39 -3.62; Ti -0.37 -3.28 -2.28"}, "saddle of the descent by a hop": {"energy_over_the_terrace_site_eV": 0.597, "nearest_neighbours_A": "1 Ti at 2.39, 1 Ti at 2.42, 1 Ti at 2.43, 1 Ti at 2.47, 1 Ti at 2.55", "distance_beyond_the_edge's_row_A": 1.33, "height_over_the_edge's_row_A": -0.51, "most_displaced_atom_of_the_slab": "Ti, by 1.77 Å, with its neighbours 1 Ir at 2.43, 1 Ti at 2.43, 1 Ti at 2.74, 1 Ti at 2.78, 1 Ti at 2.91 Å", "adatom's_Hirshfeld_moment_muB_along_the_top_layer's": 0.0, "change_in_the_work_function_eV": 0.01, "adatom's_rough_share_of_the_motion_along_the_path": 0.52, "atoms_around_the_adatom_A": "Ir 0.00 0.00 0.00; Ti 1.27 0.99 -1.77; Ti -1.87 -1.47 0.43; Ti 2.36 -0.12 0.53; Ti -1.82 0.75 -1.48; Ti -0.22 -1.58 -1.99; Ti -0.32 3.07 -0.82; Ti 2.56 -1.62 -1.96; Ti -0.29 -3.74 -0.38; Ti -3.01 -1.76 -2.09; Ti -0.38 2.15 -3.50"}, "saddle of the descent by exchange": {"energy_over_the_terrace_site_eV": 0.356, "nearest_neighbours_A": "1 Ti at 2.40, 1 Ti at 2.43, 1 Ti at 2.45, 1 Ti at 2.52, 1 Ti at 2.72", "distance_beyond_the_edge's_row_A": -0.62, "height_over_the_edge's_row_A": 0.89, "most_displaced_atom_of_the_slab": "Ti, by 1.28 Å, with its neighbours 1 Ti at 2.36, 1 Ir at 2.43, 1 Ti at 2.79 Å", "adatom's_Hirshfeld_moment_muB_along_the_top_layer's": 0.01, "change_in_the_work_function_eV": 0.07, "adatom's_rough_share_of_the_motion_along_the_path": 0.42, "atoms_around_the_adatom_A": "Ir 0.00 0.00 0.00; Ti 0.98 -1.90 -1.10; Ti -1.12 2.01 -0.78; Ti 2.26 0.81 -0.48; Ti -1.83 -1.25 -1.21; Ti 0.52 0.47 -2.63; Ti -3.61 0.76 -0.67; Ti -2.27 0.67 -3.03; Ti -0.63 -1.95 -3.50"}, "site at the step's foot": {"energy_over_the_terrace_site_eV": -0.605, "nearest_neighbours_A": "2 Ti at 2.41, 2 Ti at 2.51, 1 Ti at 2.81", "distance_beyond_the_edge's_row_A": 2.0, "height_over_the_edge's_row_A": -0.36, "most_displaced_atom_of_the_slab": "Ti, by 0.15 Å", "adatom's_Hirshfeld_moment_muB_along_the_top_layer's": 0.0, "change_in_the_work_function_eV": 0.1, "atoms_around_the_adatom_A": "Ir 0.00 0.00 0.00; Ti 1.52 0.19 -1.86; Ti -1.53 0.19 -1.86; Ti -1.49 -2.01 0.00; Ti 1.49 -2.01 0.00; Ti 0.00 2.56 -1.16; Ti 0.00 -2.17 -2.24; Ti 0.00 1.48 -3.79; Ti 2.94 2.63 -1.22; Ti -2.94 2.63 -1.22"}, "rearranged structure": {"energy_over_the_terrace_site_eV": -0.725, "nearest_neighbours_A": "1 Ti at 2.45, 1 Ti at 2.49, 1 Ti at 2.56, 1 Ti at 2.57, 1 Ti at 2.58, 1 Ti at 2.79", "distance_beyond_the_edge's_row_A": 0.31, "height_over_the_edge's_row_A": -0.19, "most_displaced_atom_of_the_slab": "Ti, by 2.97 Å, with its neighbours 1 Ir at 2.45, 1 Ti at 2.67, 1 Ti at 2.75, 1 Ti at 2.77, 1 Ti at 2.94 Å", "adatom's_Hirshfeld_moment_muB_along_the_top_layer's": 0.01, "change_in_the_work_function_eV": -0.15, "atoms_around_the_adatom_A": "Ir 0.00 0.00 0.00; Ti 0.73 2.22 0.71; Ti 1.02 -0.69 -2.17; Ti -0.75 1.85 -1.61; Ti 2.56 -0.04 0.25; Ti -2.56 0.30 0.12; Ti 0.89 -2.62 -0.30; Ti -1.94 -0.62 -2.24; Ti -2.00 -2.42 -0.40; Ti 2.13 1.85 -1.54; Ti -0.54 -3.09 -2.64"}}, "clean_surface": {"work_function_eV": {"PBEsol": 4.03, "r²SCAN+rVV10": 3.87, "RPBE": 3.72}, "largest_Hirshfeld_moment_of_an_atom_muB": {"PBEsol": 0.54, "r²SCAN+rVV10": 1.8, "RPBE": 1.23}}, "free_atom": {"moment_muB": {"PBEsol": 3.0, "r²SCAN+rVV10": 3.0, "RPBE": 3.0}}, "notes_on_the_results": {"doubts": ["The search met a structure in which the atom has gone beneath the surface, or displaced or reacted with its atoms, and which is 0.12 eV lower in PBEsol. So any barriers are those of a metastable adatom, and the barrier to that structure, which wasn't calculated, may be lower.", "For the terrace site, the program warned in PBEsol that it couldn't confirm the electronic state as the lowest."]}, "run_times": ["r²SCAN+rVV10 relaxation of a bulk metal in the DFT code (2 atoms): 12 s on 8 vCPUs (AMD EPYC).", "r²SCAN+rVV10 relaxation of a clean slab (108 atoms): 258 s on one H100.", "PBEsol relaxation of a bulk metal in the DFT code (2 atoms): 9 s on 8 vCPUs (AMD EPYC).", "PBEsol relaxation of a clean slab (108 atoms): 36 s on one H100.", "PBEsol relaxation of a clean slab (108 atoms): 3,318 s on 16 vCPUs (Intel Xeon 6975P-C).", "search for sites and paths on the learned potential PET-MAD-S v1.6.0 (109 atoms): 1,103 s on 8 vCPUs (AMD EPYC).", "PBEsol single points that steer the search in the DFT code, 9 runs (109 atoms): 52 to 133 s each on one H100.", "search for sites and paths on the learned potential PET-OMAD-S v1.0.0, corrected to the DFT points so far, 13 runs (109 atoms): 127 to 1,233 s each on 8 vCPUs (AMD EPYC, Intel Xeon).", "PBEsol points that settle a minimum, and its search for lower states, in the DFT code, 5 runs (109 atoms): 101 to 223 s each on one H100.", "PBEsol points that settle a saddle, and its search for lower states, in the DFT code, 7 runs (109 atoms): 130 to 184 s each on one H100.", "PBEsol single point of a clean slab, with the search for lower states, in the DFT code (108 atoms): 70 s on one H100.", "PBEsol states of a free atom in the DFT code (1 atoms): 30 s on 8 vCPUs (AMD EPYC).", "PBEsol single points for the adatom's vibrations in the DFT code, 4 runs (109 atoms): 68 to 89 s each on one H100.", "r²SCAN+rVV10 single point of a clean slab, with the search for lower states, in the DFT code (108 atoms): 91 s on one H100.", "r²SCAN+rVV10 states of a free atom in the DFT code (1 atoms): 242 s on 8 vCPUs (AMD EPYC).", "r²SCAN+rVV10 points that settle a saddle, and its search for lower states, in the DFT code, 3 runs (109 atoms): 110 to 317 s each on one H100.", "r²SCAN+rVV10 points that settle a minimum, and its search for lower states, in the DFT code, 4 runs (109 atoms): 157 to 251 s each on one H100.", "r²SCAN+rVV10 single points that steer the search in the DFT code (109 atoms): 121 s on one H100.", "RPBE relaxation of a bulk metal in the DFT code (2 atoms): 9 s on 8 vCPUs (AMD EPYC).", "RPBE relaxation of a clean slab, 2 runs (108 atoms): 24 to 63 s each on one H100.", "RPBE single point of a clean slab, with the search for lower states, in the DFT code (108 atoms): 40 s on one H100.", "RPBE states of a free atom in the DFT code (1 atoms): 49 s on 8 vCPUs (AMD EPYC).", "RPBE points that settle a saddle, and its search for lower states, in the DFT code, 6 runs (109 atoms): 68 to 112 s each on one H100.", "RPBE points that settle a minimum, and its search for lower states, in the DFT code, 6 runs (109 atoms): 63 to 118 s each on one H100.", "RPBE single points that steer the search in the DFT code, 4 runs (109 atoms): 31 to 56 s each on one H100."]}